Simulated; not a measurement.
{"reaction": "GeH3(CF3) → GeH2 + CHF3", "what": "Reductive elimination of H–CF3 from (trifluoromethyl)germane, in the gas", "ligands": {"CF3": "trifluoromethyl"}, "about": "Each species is calculated as one uncharged molecule in vacuum, in its lowest form found, whatever its form in a real solid, liquid or vapour. Molecules are chosen to fill series, and some have never been made.", "series": ["Reductive elimination of H–CF3 from MH3(CF3), in the gas", "Reductive elimination of H–X from GeH3X, in the gas"], "method": {"program": "The DFT code, in Gaussian basis sets, with all electrons and scalar relativity (X2C).", "structures": "Shapes, conformers and spins were searched with the learned potential OrbMol-v2. The lowest few of each spin were then relaxed in PBE0-D3(BJ), which also gave the harmonic vibrations. That used x2c-TZVPPall on C and H, and the energies' basis on other atoms.", "energies": "Single points on those structures, each with a search for lower electronic states, in x2c-TZVPPall (quadruple zeta from K on) with added diffuse functions, and with no counterpoise correction. Open shells are unrestricted, and so is a singlet where that lowers it. Each species has the spin that is lowest in ωB97M-V, which is the main method. ωB97M(2) is a double hybrid.", "CCSD(T)": "On restricted Hartree–Fock orbitals, in x2c-TZVPPall, plus MP2's change on going to x2c-QZVPPall with added diffuse functions. Hf to Hg instead have cc-pwCVTZ-PP and cc-pwCVQZ-PP, with core potentials. The valence is correlated, with any shells just under it, and the rest is frozen. It isn't extrapolated to a complete basis.", "thermal_terms": "An ideal gas at 1 bar, of rigid rotors with PBE0-D3(BJ)'s unscaled harmonic vibrations. The entropy of modes under about 100 cm⁻¹ is damped by Grimme's formula. Only one conformer counts, so entropies and free energies of floppy molecules are rough. All the methods share these terms, and the spin–orbit shift.", "charges_and_bond_orders": "Intrinsic charges and spin populations come from the DFT code's own form of intrinsic atomic orbitals, and bond orders are Wiberg–Mayer indices in similar orbitals.", "spin_orbit_coupling": "Only degenerate radicals' first-order lowering is counted, from their PBE0 orbitals, or for a free atom from the DFT code's built-in PBE atom."}, "check_against_measurements": "This reaction counts as unchecked, as the check had too few cases like it. On 16 measured enthalpies of reductive elimination (of H2, CH4, SiH4 or a halogen, mostly from groups 13 and 14), ωB97M-V is off by a mean of 11 kJ/mol (3.7%), and passes the marks that were set beforehand.", "check_of_the_search": "Of 139 random reactions that were searched again, with 2.5 times the effort and other random starts, 0 of 263 species and 2 of 32 saddles came out over 4 kJ/mol lower. The largest fall in a barrier was 41 kJ/mol (13%). The reaction enthalpies moved by a mean of 0.1 kJ/mol (0.04%). That leaves out 1 whose repeat hadn't ended.", "products_less_reactants": {"enthalpy_at_298_K_kJ_per_mol": {"ωB97M-V": 113.2, "PBE0-D3(BJ)": 122.9, "r²SCAN-D4": 135.2, "ωB97M(2)": 121.4, "CCSD(T)": 113.8}, "agreement": "The 5 values agree on its sign. They span 22 kJ/mol, or 19% of ωB97M-V's.", "its_parts_kJ_per_mol": {"ωB97M-V electronic energy": 113.1, "spin–orbit shift": 0.0, "PBE0-D3(BJ) zero-point energy": -2.6, "heating to 298 K": 2.8}, "PBE0-D3(BJ)_entropy_at_298_K_J_per_mol_K": 154, "ωB97M-V_Gibbs_energy_at_1_bar_kJ_per_mol": {"298 K": 67, "500 K": 36, "700 K": 7}, "D3(BJ)_dispersion's_part_of_PBE0's_value_kJ_per_mol": 5.2}, "barrier": {"path": "One step, in the reactant's spin, in which a hydrogen moves from the centre to the ligand, which leaves. No other mechanism was searched, and one may be faster.", "search": "It's the lowest found in 16 tries with the learned potential OrbMol-v2, refined in PBE0-D3(BJ). It was followed downhill to both sides in PBE0-D3(BJ) too.", "check_against_measurements": "A check on 9 measured activation energies (of β-hydride elimination from alkyls of B, Al and Ga, and of the decay of SiH4, Si2H6 and GeH4) missed its marks, as only 5 gave a saddle in PBE0. With ωB97M-V added for such saddles, 9 of the same cases give one, and ωB97M-V is off by a mean of 10 kJ/mol (6.3%), and most on Si2H6, whose saddle lies under its products. Its changes between like molecules are 83% off, and too few are clear for a verdict.", "from_the_separate_reactants_to_the_saddle_without_tunnelling": {"enthalpy_at_298_K_kJ_per_mol": {"ωB97M-V": 259.0, "PBE0-D3(BJ)": 244.4, "r²SCAN-D4": 231.2, "ωB97M(2)": 265.5, "CCSD(T)": 250.4}, "agreement": "The 5 values agree on its sign. They span 34 kJ/mol, or 13% of ωB97M-V's.", "its_parts_kJ_per_mol": {"ωB97M-V electronic energy": 265.8, "spin–orbit shift": 0.0, "PBE0-D3(BJ) zero-point energy": -6.8, "heating to 298 K": 0.0}, "PBE0-D3(BJ)_entropy_at_298_K_J_per_mol_K": 11, "ωB97M-V_Gibbs_energy_at_1_bar_kJ_per_mol": {"298 K": 256, "500 K": 254, "700 K": 252}, "D3(BJ)_dispersion's_part_of_PBE0's_value_kJ_per_mol": -0.6}, "saddle_in_PBE0-D3(BJ)": {"imaginary_wavenumber_cm⁻¹": 1047, "breaking": [{"bond": "Ge–H", "length_Å": 1.559, "order": 0.68}, {"bond": "Ge–C", "length_Å": 2.44, "order": 0.63}], "forming": [{"bond": "C–H", "length_Å": 1.585, "order": 0.25}], "moving_hydrogen's_intrinsic_charge_e": 0.06, "centre's_intrinsic_charge_e": 0.15, "atoms_Å": "Ge 0.000 0.000 0.000; H 0.699 0.839 1.087; H -1.483 0.480 -0.012; H -0.033 -1.441 0.545; F -2.962 -0.496 1.186; C -1.909 0.256 1.498; F -2.314 1.513 1.668; F -1.433 -0.177 2.661"}}, "rates": {"method": "Transition-state theory for this one path, with no tunnelling or recrossing. It's capped where the step or its reverse would outrun the collisions of hard spheres 5 Å across. It's the forward rate alone, in the high-pressure limit, so a small molecule at a reactor's pressure can be far slower, and a surface far faster. The rates aren't checked against measurements, and an error of 10 kJ/mol changes one 8-fold at 300 °C. The methods share their entropies, whose error can be tenfold too, and isn't in the spread.", "200 °C": {"log10_of_the_rate_per_s": {"ωB97M-V": -15.0, "PBE0-D3(BJ)": -13.4, "r²SCAN-D4": -12.0, "ωB97M(2)": -15.8, "CCSD(T)": -14.1}, "spread_across_methods_in_powers_of_ten": 3.8, "in_ωB97M-V": {"set_by": "the saddle", "ΔH_kJ_per_mol": 258, "log10_of_the_prefactor_of_exp(−ΔH/RT)_per_s": 13.5}}, "300 °C": {"log10_of_the_rate_per_s": {"ωB97M-V": -10.0, "PBE0-D3(BJ)": -8.7, "r²SCAN-D4": -7.5, "ωB97M(2)": -10.6, "CCSD(T)": -9.2}, "spread_across_methods_in_powers_of_ten": 3.1, "in_ωB97M-V": {"set_by": "the saddle", "ΔH_kJ_per_mol": 258, "log10_of_the_prefactor_of_exp(−ΔH/RT)_per_s": 13.5}}, "400 °C": {"log10_of_the_rate_per_s": {"ωB97M-V": -6.4, "PBE0-D3(BJ)": -5.3, "r²SCAN-D4": -4.3, "ωB97M(2)": -7.0, "CCSD(T)": -5.8}, "spread_across_methods_in_powers_of_ten": 2.7, "in_ωB97M-V": {"set_by": "the saddle", "ΔH_kJ_per_mol": 257, "log10_of_the_prefactor_of_exp(−ΔH/RT)_per_s": 13.5}}}, "species": [{"species": "GeH3(CF3)", "name": "(trifluoromethyl)germane", "formula": "CH3F3Ge", "spin": "singlet", "starts_relaxed": {"by the learned potential": 16, "by DFT, until clearly higher": 3}, "in_PBE0-D3(BJ)": {"bonds_to_the_centre": [{"ligand": "H", "count": 3, "distances_Å": {"Ge–H": 1.521}, "bond_order": 0.97, "relaxed_force_constant_N_per_m": 279, "ligand's_intrinsic_charge_e": -0.07}, {"ligand": "CF3", "count": 1, "distances_Å": {"Ge–C": 2.0}, "bond_order": 0.85, "relaxed_force_constant_N_per_m": 236, "ligand's_intrinsic_charge_e": -0.25}], "angles_degrees": {"C–Ge–H": [107], "H–Ge–H": [112]}, "centre's_charge_e": {"intrinsic": 0.45, "Bader": 1.43}, "dipole_moment_D": 2.22, "highest_filled_level_eV": -9.38, "orbital_gap_eV": 9.04, "zero_point_energy_kJ_per_mol": 97.6, "entropy_at_298_K_J_per_mol_K": 325, "strongest_harmonic_infrared_bands_[cm⁻¹,km/mol]": [[587, 50], [808, 145], [1137, 438], [1195, 218], [2197, 184]], "atoms_Å": "Ge 0.000 0.000 0.000; H 1.182 0.816 0.502; H -0.529 0.531 -1.323; H 0.331 -1.482 -0.081; F -2.568 -0.485 0.991; C -1.467 0.200 1.344; F -1.837 1.484 1.493; F -1.100 -0.246 2.557"}}, {"species": "GeH2", "name": "germylene", "formula": "H2Ge", "spin": "singlet", "spins_tried": ["singlet", "triplet"], "starts_relaxed": {"by the learned potential": 18, "by DFT, until clearly higher": 6}, "in_PBE0-D3(BJ)": {"bonds_to_the_centre": [{"ligand": "H", "count": 2, "distances_Å": {"Ge–H": 1.589}, "bond_order": 0.99, "relaxed_force_constant_N_per_m": 214, "ligand's_intrinsic_charge_e": -0.1}], "angles_degrees": {"H–Ge–H": [91]}, "centre's_charge_e": {"intrinsic": 0.2, "Bader": 0.81}, "dipole_moment_D": 0.24, "highest_filled_level_eV": -6.96, "orbital_gap_eV": 3.93, "zero_point_energy_kJ_per_mol": 28.4, "entropy_at_298_K_J_per_mol_K": 220, "strongest_harmonic_infrared_bands_[cm⁻¹,km/mol]": [[932, 56], [1906, 318], [1917, 357]], "atoms_Å": "Ge 0.000 0.000 0.000; H 1.074 0.072 -1.170; H 0.936 -0.985 0.825"}}, {"species": "CHF3", "name": "trifluoromethane", "formula": "CHF3", "smiles": "FC(F)F", "spin": "singlet"}], "run_times": ["search over shapes, conformers and spins, with the learned potential OrbMol-v2, 3 runs (3 to 8 atoms): 16 to 31 s each on 4 vCPUs (AMD EPYC).", "PBE0-D3(BJ) relaxations and vibrations, in the DFT code, 3 runs (3 to 8 atoms): 26 to 167 s each on 4 vCPUs (AMD EPYC).", "single points in four functionals, with PBE0's charges and bond orders, in the DFT code, 4 runs (3 to 8 atoms): 13 to 48 s each on 4 vCPUs (AMD EPYC).", "CCSD(T) in a triple-zeta basis, and MP2 in a quadruple-zeta one, in the DFT code, 2 runs (8 atoms): 40 to 43 s each on 8 vCPUs (AMD EPYC).", "CCSD(T) in a triple-zeta basis, and MP2 in a quadruple-zeta one, in the DFT code, 2 runs (3 to 5 atoms): 5 to 17 s each on 4 vCPUs (AMD EPYC).", "search for the saddle point, with the learned potential OrbMol-v2 (8 atoms): 71 s on 4 vCPUs (AMD EPYC).", "PBE0-D3(BJ) saddle search and vibrations, in the DFT code (8 atoms): 197 s on 4 vCPUs (AMD EPYC)."]}